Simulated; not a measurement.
{"what": "The least recoil energy that knocks S off a surface, as in sputtering and in the ion step of plasma atomic layer etching", "surface": "bare zinc-blende ZnS(110)", "kick": "It's given to the S atom, along the outward normal.", "series": "Other records change the material, its ending, the modifier, its coverage, the kicked atoms or the angle.", "method": "Born–Oppenheimer molecular dynamics in plane-wave PAW DFT, with r²SCAN in VASP, a cutoff of 400 eV and no dipole correction. It has a shifted 2×2 mesh, Gaussian smearing of 0.08 eV, whose free energy it follows, and the PAW files S and Zn.", "search": "The kicked atoms are given one common velocity, and the rest start still, at 0 K. Velocity Verlet moves them on VASP's forces, with no thermostat and a time step that keeps each move under about 0.1 Å. As bonds stretch, the electrons are solved again from spin-polarised starts, and a lower state is taken. A trial near the threshold then goes back to about where that state became the lower. The energy that it still gains is added to the outward motion of the kicked atoms and their ligands. A trial ends once the leading atom has turned back, or has come clear, with whatever it carries, by 2.5 Å more than the covalent radii's sum and at least 4 Å, or by 0.8 Å less once it's over the whole slab and pulled by under 0.2 eV/Å. One that does neither in 1.6 ps or 700 steps, or that nears the slab's next image, counts as not leaving. One that is clear counts as leaving if it has energy to spare. That is its kinetic energy along the normal, less the binding that remains and the numerical drift of the total energy, of which a hot molecule, or one with atoms that weren't kicked, is charged only its rise's share. The binding comes from the slab and the fragment calculated apart, each neutral and as it stands. Kicks are tried until one that takes it off and one that doesn't lie within 6%. That assumes that a stronger kick never does less, which can fail where the atom runs into others or can take them with it. Where that seemed likely, a weaker kick was tried too.", "limits": "This is one site and one direction, and counts only the first flight. What leaves is taken to be neutral, and the electrons stay in their lowest state that was found. Their total spin is free to change, which a real flight may be too quick for, and would then cost more. There are no vibrations, which would spread the threshold, and no spin–orbit coupling, which would lower it for a heavy open-shell atom. It isn't the ion energy at which sputtering begins, since an ion passes on only part of its energy, and that has to be turned outwards.", "check_against_measurements": "Three thresholds in r²SCAN were checked against electron-beam damage. A threshold's largest part is the energy to free an atom, which was checked by 24 elements' cohesive energies, without zero-point or spin–orbit terms. In r²SCAN those are a mean of 0.36 eV (6%) off, and the differences between elements 0.51 eV (25%), of which 94% have the right sign. The three thresholds meet the marks that were set beforehand, and those differences miss theirs, of 20%. Neither check has a surface of this sort, so it's unchecked.", "slab": "Zn₃₀S₃₀, over 122 Å². The slab was cut from the bulk crystal, with 5 atomic layers and a bare, relaxed back. The lowest 2 are held. Its lattice is r²SCAN+rVV10's, from our DFT code. Its free atoms were relaxed in r²SCAN in VASP, to a largest force of 0.03 eV/Å.", "threshold_in_r²SCAN": {"eV": 7.62, "between_eV": [7.411, 7.819], "found": "as the middle of those two kicks, to within 2.7%", "the_S_leaves_just_above_it_as": "S", "ratio_to_the_frozen_removal_energy": 1.13}, "the_kicked_atoms": {"about": "In r²SCAN, before the kick. Bonds are judged by distance, up to 1.25 times the covalent radii's sum, but none is counted between a compound's cations, and only one for an H on a non-metal. Bader's charges scatter by about 0.1 e between like atoms.", "kicked_mass_Da": 32.1, "depth_of_the_S_under_the_highest_atom_Å": 0.01, "bonds_to_the_rest_Å": {"S–Zn": [2.25, 2.25, 2.31]}, "Bader_charges_e": {"the_kicked_S": -0.88, "mean_of_the_atoms_that_hold_it": {"Zn": 0.91}}, "the_slab's_gap_on_these_k_points_eV": 3.64}, "frozen_removal_energy": {"about": "The energy to take the kicked atoms far away with every atom frozen, theirs and the slab's, as single points on the r²SCAN structure. The slab and the free atoms are each neutral, and each the lowest that a few starting spins led to. The other methods start from r²SCAN's electronic states, and only rVV10 has long-range dispersion. Nothing relaxes, so it's more than a desorption energy.", "eV": {"r²SCAN": 6.72, "r²SCAN+rVV10": 6.87, "PBEsol": 6.88, "RPBE": 5.89, "HSE06": 6.51}, "the_methods": "agree that it costs energy", "spread_eV": 0.99, "spread_%_of_r²SCAN's": 14.7, "moments_in_r²SCAN_μB": {"free S": 2, "the slab that is left": 0.0}}, "trials_in_r²SCAN": [{"kick_eV": 7.411, "outcome": "the S turned back", "after_fs": 154, "steps_calculated": 59, "highest_rise_Å": 3.2, "gained_by_changes_of_spin_state_eV": 0.04, "drift_of_the_total_energy_%_of_the_kick": 1.6}, {"kick_eV": 7.819, "outcome": "S leaves", "after_fs": 122, "steps_calculated": 55, "highest_rise_Å": 3.82, "kinetic_energy_along_the_normal_eV": 0.34, "binding_that_remains_eV": 0.08, "spare_eV": 0.15, "gained_by_changes_of_spin_state_eV": 0.02, "drift_of_the_total_energy_%_of_the_kick": 1.5}, {"kick_eV": 9.714, "outcome": "S leaves", "after_fs": 73, "steps_calculated": 43, "highest_rise_Å": 3.79, "kinetic_energy_along_the_normal_eV": 2.56, "binding_that_remains_eV": 0.09, "spare_eV": 2.4, "gained_by_changes_of_spin_state_eV": 0.25, "drift_of_the_total_energy_%_of_the_kick": 0.8}], "the_slowest_flight_that_left": {"about": "In r²SCAN, after the kick of 7.819 eV. The rise, the kinetic energy and the pull are along the normal, for the centre of mass of the kicked atoms with any ligands that hung on them, less any that have broken away. Their moment is that within the PAW spheres, which hold only part of it.", "columns": ["fs", "rise_Å", "kinetic_energy_eV", "the_cell's_potential_energy_eV", "pull_back_eV_per_Å", "moment_μB"], "rows": [[7.97, 0.54, 7.03, 0.79, 2.63, 0.0], [16.72, 1.07, 5.28, 2.48, 3.7, 0.0], [25.25, 1.51, 3.64, 3.96, 3.67, 0.0], [38.03, 2.03, 2.07, 5.23, 2.32, 0.31], [54.18, 2.53, 1.27, 5.81, 1.26, 0.86], [77.17, 3.07, 0.68, 6.27, 0.83, 0.97], [105.14, 3.57, 0.4, 6.7, 0.33, 1.08]], "hardest_pull_eV_per_Å": 3.76, "at_a_rise_of_Å": 1.34, "as_S_comes_clear": {"angle_from_the_normal_deg": 43, "kinetic_energy_of_its_sideways_motion_eV": 0.31, "kinetic_energy_of_the_slab_eV": 0.43, "largest_move_of_an_atom_of_the_slab_Å": 0.77}}, "least_energy_of_a_particle_that_could_give_the_kick": {"about": "By the kinematics of one elastic head-on collision, from the r²SCAN threshold. They hold only for one direct hit from behind the atom, as by an electron that has crossed a thin foil, and aren't thresholds for a plasma's ions.", "an_ion_eV": {"He": 19.3, "Ne": 8.03, "Ar": 7.71, "Kr": 9.51, "Xe": 12.1}, "an_electron_keV": 101.0}, "tests_of_the_method": {"The frozen removal energy in r²SCAN on a Γ-centred 3×3 mesh": {"eV": 6.73, "difference_eV": 0.01, "difference_%": 0.1}}, "structure": {"about": "In Å, with atoms counted from 0.", "cell": [[11.391, 0.0, 0.0], [0.0, 10.739, 0.0], [0.0, 0.0, 21.9]], "symbols": ["Zn", "Zn", "Zn", "Zn", "Zn", "Zn", "S", "S", "S", "S", "S", "S", "Zn", "Zn", "Zn", "Zn", "Zn", "Zn", "S", "S", "S", "S", "S", "S", "Zn", "Zn", "Zn", "Zn", "Zn", "Zn", "S", "S", "S", "S", "S", "S", "Zn", "Zn", "Zn", "Zn", "Zn", "Zn", "S", "S", "S", "S", "S", "S", "Zn", "Zn", "Zn", "Zn", "Zn", "Zn", "S", "S", "S", "S", "S", "S"], "positions": [[7.594, 10.372, 2.551], [7.594, 5.002, 2.551], [0.0, 10.372, 2.551], [0.0, 5.002, 2.55], [3.797, 10.372, 2.551], [3.797, 5.002, 2.551], [9.492, 3.935, 2.0], [9.492, 9.304, 2.0], [1.898, 3.935, 2.0], [1.898, 9.304, 2.0], [5.695, 3.935, 2.001], [5.695, 9.304, 2.001], [9.492, 2.704, 3.959], [9.492, 8.074, 3.959], [1.899, 2.704, 3.959], [1.899, 8.074, 3.959], [5.695, 2.704, 3.959], [5.695, 8.073, 3.959], [0.0, 6.721, 4.039], [0.0, 1.351, 4.039], [3.797, 6.72, 4.039], [3.797, 1.351, 4.039], [7.594, 6.72, 4.039], [7.594, 1.351, 4.039], [11.391, 5.38, 5.951], [0.0, 10.75, 5.953], [3.773, 5.377, 5.943], [3.773, 10.747, 5.944], [7.617, 5.377, 5.942], [7.617, 10.747, 5.944], [1.89, 9.368, 5.945], [1.89, 3.998, 5.945], [5.695, 9.388, 5.937], [5.695, 4.018, 5.937], [9.499, 9.368, 5.945], [9.5, 3.998, 5.945], [1.913, 8.068, 7.924], [1.912, 2.698, 7.923], [5.693, 8.087, 7.913], [5.693, 2.717, 7.915], [9.473, 8.072, 7.927], [9.47, 2.707, 7.93], [3.798, 1.344, 7.847], [3.798, 6.714, 7.846], [7.588, 1.345, 7.848], [7.587, 6.714, 7.846], [11.385, 1.361, 7.844], [11.387, 6.729, 7.842], [3.782, 10.355, 9.333], [3.78, 4.987, 9.333], [7.605, 10.354, 9.333], [7.603, 4.985, 9.332], [11.39, 10.376, 9.319], [11.39, 5.008, 9.319], [5.692, 3.938, 9.881], [5.694, 9.306, 9.881], [9.499, 3.932, 9.894], [9.5, 9.299, 9.891], [1.887, 3.928, 9.887], [1.888, 9.297, 9.889]], "held_atoms": [0, 1, 2, 3, 4, 5, 6, 7, 8, 9, 10, 11, 12, 13, 14, 15, 16, 17, 18, 19, 20, 21, 22, 23], "kicked_atoms": [54], "direction_of_the_kick": [0, 0, 1], "moves_of_over_0.2_Å_by_the_end_of_the_trial_at_7.819_eV": {"S 43": [0.04, -0.15, 0.24], "S 45": [-0.03, -0.15, 0.24], "Zn 49": [0.53, -0.23, 0.51], "Zn 51": [-0.54, -0.23, 0.51], "S 54": [0.0, 1.24, 3.82]}}, "run_times": ["r²SCAN relaxation in VASP (60 atoms): 539 s on 32 vCPUs (Intel Xeon).", "single point in VASP (r²SCAN), 6 runs (59 to 60 atoms): 158 to 692 s each on 32 vCPUs (AMD EPYC, Intel Xeon).", "single points of a free atom or molecule in VASP, in several spin states (r²SCAN) (1 atoms): 117 s on 16 vCPUs (AMD EPYC).", "a leg of a r²SCAN trajectory in VASP, 7 runs (60 atoms): 2,054 to 4,730 s each on 32 vCPUs (AMD EPYC, Intel Xeon).", "single points in VASP (r²SCAN, r²SCAN+rVV10, PBEsol, RPBE), 2 runs (59 to 60 atoms): 279 to 310 s each on 32 vCPUs (AMD EPYC, Intel Xeon).", "single points of a free atom or molecule in VASP, in several spin states (r²SCAN, r²SCAN+rVV10, PBEsol, RPBE) (1 atoms): 101 s on 16 vCPUs (AMD EPYC).", "r²SCAN single point in VASP, with Bader's charges by critic2 (60 atoms): 402 s on 32 vCPUs (Intel Xeon).", "single points in VASP (r²SCAN, HSE06), 2 runs (59 to 60 atoms): 1,874 to 1,896 s each on 32 vCPUs (AMD EPYC).", "single points of a free atom or molecule in VASP, in several spin states (r²SCAN, HSE06) (1 atoms): 87 s on 16 vCPUs (AMD EPYC)."]}